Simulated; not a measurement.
{"material": "amorphous SiO₂/largely crystalline HfO₂ with an oxide layer of 75% Pm and 25% Mg", "family": "dipole layers between amorphous silica and largely crystalline hafnia", "design": {"dopant": "Pm", "codopant": "Mg", "share": 25}, "added_cations_1e14_per_cm2": {"Mg": 1.81, "Pm": 5.44}, "method": "Learned potentials made this structure. NEP89 quenched the two films, and PET-MAD relaxed them, and then, with every mass set to 25 u, melted the middle of the stack at 5000 K, held it at 3200 K for 4.5 ps, cooled it to 1400 K in 9 ps and then to 100 K, and relaxed it. r²SCAN in our DFT code at 500 eV (PAW, Γ point, dipole correction) then relaxed it for up to 12 steps, towards 0.12 eV/Å. Atoms tagged 0 stayed where the potentials put them, and those tagged 2 moved as one body. The undoped stacks' and crystalline oxides' values were calculated beforehand in our DFT code, with the same PAW files. A threshold shift is the vacuum step of a blank, which is the same stack with a layer of HfO₂, less this stack's. The learned potential is poor for open 4f shells, so it melted La in place of Pm, and only the DFT relaxation tells the two apart. There Pm is trivalent, with its 4f electrons held in the core, so their levels are left out of the gap.", "check_against_measurements": "This method missed its check: for six elements, differences between mean shifts were 0.32 V off, where 0.25 was allowed and predicting no change gives 0.44. That supports a large change's direction, and not its size. The other quantities are unchecked. No measured shift was compared for Pm.", "limits": "There is no silicon channel, gate metal or fixed charge, and the layer was put at the interface by hand. The potentials have no explicit long-range electrostatics. PET-MAD's energies favour large dipoles more than r²SCAN's do, so it probably exaggerates differences between layers. The slab's free faces can set its gap. The melt's height is fixed by an assumed volume for each oxide, which the added thickness mostly repeats.", "note": "This is one small glass. Its step scatters from glass to glass by 0.6 to 1.2 V, depending on the layer, so only the mean of many is a prediction. A state's shares are as our DFT code divides it among the atoms, and another division would give other shares.", "caution": "Some of these results are doubtful; see the notes after them.", "zero_of_the_shifts": "The blank only adds HfO₂ to HfO₂, which should shift nothing, yet its vacuum step lies 0.26 ± 0.05 V from that of the stack with no layer, for an unknown cause. So the zero of these shifts is unsure by about that much, and those from the blank were mostly more negative than the measured ones.", "threshold_shift_of_all_cells_V": {"mean": -0.619, "standard_error": 0.078, "cells": 128, "mean_from_the_stack_with_no_layer": -0.355}, "r2SCAN": {"vacuum_step_hafnia_less_silica_eV": -0.826, "slab_gap_eV": 4.17, "highest_filled_state_shares": {"Si": 0.0, "O": 0.93, "Hf": 0.03, "Pm": 0.04, "Mg": 0.0}, "lowest_empty_state_shares": {"Si": 0.0, "O": 0.43, "Hf": 0.57, "Pm": 0.0, "Mg": 0.0}, "threshold_shift_V": -0.715, "largest_force_left_eV_per_angstrom": 0.08, "dopants": {"Mg": {"effective_coordination_number": 3.7, "oxygen_bond_angstrom": 1.992, "share_of_its_oxygens_on_Si": 0.75, "share_of_its_oxygens_on_Hf": 0.25}, "Pm": {"effective_coordination_number": 5.01, "oxygen_bond_angstrom": 2.344, "share_of_its_oxygens_on_Si": 0.56, "share_of_its_oxygens_on_Hf": 0.59}}, "Si_O_Si_bridges": 39, "oxygens_on_one_Si": 18, "O_O_bonds": 0}, "structure_from_the_learned_potentials": {"cell_angstrom": [10.5, 10.5, 30.0], "elements": "Si O Si O O O O Si Si Si O Si Si O O O O O Si O O O Si Si O O Si O O Si Si O Si O O O O O Si O O Si O O O O O Si Si O O O O Si Si O O O O O O Si Si O O O O Si O Si O O O Hf Hf O Hf Hf O Hf Hf O O O O O O O O O Hf Hf Hf O O O O O O O Hf Hf Hf Hf O O O O Hf O O O Hf O O Hf O O O O O Hf O O O O O Hf O O O O Hf O Hf Hf Hf Hf O O O O O Hf Pm O O Pm Pm O Mg O Pm O Pm O O O O O Mg Pm O", "tags": "1111100100001101100111010101011000010011100001010010110000011100101110112221112112112111112221111212111212121111121222121121221211121111121112211111111111111111111", "positions_angstrom": [[6.412, 6.966, 9.987], [8.405, 9.494, 12.252], [1.841, 4.519, 11.03], [0.49, 0.988, 12.933], [7.299, 0.401, 10.222], [4.228, 0.771, 6.356], [3.615, 0.023, 8.711], [10.145, 6.24, 10.429], [8.544, 1.323, 6.472], [1.654, 8.799, 6.976], [7.317, 7.693, 6.453], [6.32, 3.353, 6.508], [7.765, 4.544, 11.275], [7.185, 3.307, 10.439], [10.498, 6.438, 8.897], [6.831, 5.931, 11.203], [9.196, 4.965, 10.666], [3.289, 8.769, 6.807], [4.272, 9.977, 7.326], [9.432, 7.6, 10.911], [0.737, 9.121, 11.981], [3.772, 6.227, 16.229], [1.027, 1.058, 6.188], [5.806, 3.029, 9.552], [3.034, 5.487, 8.373], [4.837, 2.107, 10.366], [7.544, 6.204, 7.096], [0.998, 5.978, 11.278], [8.376, 9.32, 8.336], [7.81, 10.309, 16.093], [3.587, 1.491, 16.12], [3.107, 3.1, 7.482], [0.102, 6.146, 7.318], [7.594, 2.522, 5.924], [7.888, 10.376, 6.056], [6.459, 9.514, 15.816], [9.104, 5.886, 6.789], [1.35, 9.315, 8.518], [1.519, 0.193, 12.011], [9.782, 10.27, 10.199], [3.36, 5.102, 10.97], [2.081, 4.222, 8.018], [1.308, 1.248, 7.793], [0.946, 4.78, 7.01], [2.177, 1.953, 5.409], [1.5, 3.609, 12.264], [8.712, 1.345, 8.116], [6.994, 9.837, 11.441], [7.343, 9.203, 7.056], [6.665, 4.953, 6.516], [7.549, 0.843, 17.468], [1.139, 9.95, 5.929], [5.905, 10.497, 12.362], [4.074, 5.538, 9.594], [8.544, 0.18, 9.24], [5.803, 9.532, 7.448], [6.145, 2.661, 7.987], [0.892, 7.412, 6.668], [7.179, 6.339, 8.675], [7.836, 4.278, 12.869], [1.478, 3.889, 9.529], [9.726, 9.122, 11.354], [2.012, 0.276, 8.904], [4.918, 3.121, 5.671], [4.81, 6.98, 9.713], [10.025, 1.533, 5.827], [1.782, 0.69, 10.438], [4.008, 6.04, 14.588], [5.266, 4.532, 9.316], [3.613, 2.255, 6.182], [6.655, 8.428, 10.646], [5.18, 4.952, 14.24], [2.115, 9.638, 22.742], [9.121, 7.967, 23.872], [0.382, 5.53, 22.264], [5.159, 4.375, 17.939], [9.119, 2.608, 21.62], [5.943, 2.624, 17.653], [9.131, 4.541, 22.769], [1.648, 2.694, 17.902], [5.61, 7.925, 20.147], [7.372, 6.722, 24.0], [0.244, 1.174, 17.614], [7.366, 6.361, 20.228], [5.619, 1.575, 23.446], [5.07, 1.988, 15.716], [7.322, 1.064, 21.464], [3.772, 1.598, 17.788], [7.645, 3.472, 18.448], [9.124, 9.364, 16.195], [3.862, 0.239, 23.279], [7.363, 0.239, 23.291], [5.619, 7.975, 23.866], [7.334, 8.92, 20.541], [3.879, 3.626, 21.22], [2.013, 1.888, 19.691], [5.547, 9.837, 18.918], [3.874, 9.161, 24.582], [2.304, 4.509, 18.419], [9.122, 1.571, 23.462], [3.876, 0.356, 19.556], [3.822, 5.827, 18.232], [7.414, 0.251, 19.565], [3.882, 5.534, 22.262], [3.915, 6.314, 20.273], [2.121, 1.575, 23.444], [10.066, 2.916, 15.584], [2.11, 7.068, 22.065], [0.562, 5.721, 18.317], [3.879, 1.102, 21.434], [7.383, 3.616, 21.268], [9.982, 6.612, 13.843], [2.114, 2.67, 21.676], [5.632, 4.548, 22.759], [9.094, 9.66, 19.026], [0.361, 0.237, 23.289], [5.612, 7.067, 22.06], [3.871, 6.72, 24.003], [9.103, 1.63, 19.713], [0.367, 9.157, 24.591], [10.384, 3.79, 18.162], [9.013, 2.527, 17.226], [7.361, 9.16, 24.591], [8.25, 0.948, 15.025], [2.131, 4.545, 22.761], [0.372, 6.716, 24.009], [0.895, 8.608, 14.935], [7.387, 5.531, 22.262], [0.369, 6.264, 20.31], [0.387, 1.041, 21.463], [3.896, 8.958, 20.593], [5.621, 9.64, 22.73], [9.882, 7.451, 15.668], [0.348, 8.879, 20.558], [0.253, 0.245, 19.553], [9.089, 7.834, 20.105], [5.643, 2.655, 21.642], [2.118, 7.97, 23.871], [5.414, 7.2, 18.239], [9.361, 6.931, 18.263], [0.366, 3.609, 21.242], [9.124, 7.064, 22.064], [9.115, 9.634, 22.745], [2.135, 8.024, 20.209], [6.965, 6.511, 13.755], [3.11, 0.028, 15.717], [5.708, 1.826, 19.589], [4.466, 8.679, 16.234], [7.325, 5.67, 17.8], [4.817, 7.469, 14.278], [4.313, 0.651, 11.423], [7.304, 3.322, 16.109], [0.494, 0.382, 15.135], [2.146, 9.882, 19.045], [6.77, 2.512, 14.111], [2.97, 10.467, 12.585], [7.939, 6.66, 15.739], [2.537, 6.026, 13.903], [2.333, 2.522, 15.932], [0.45, 5.904, 16.329], [1.278, 7.507, 13.307], [0.59, 4.424, 14.201], [2.137, 7.136, 18.394]]}, "structure_after_r2SCAN": {"cell_angstrom": [10.5, 10.5, 30.0], "elements": "Si O Si O O O O Si Si Si O Si Si O O O O O Si O O O Si Si O O Si O O Si Si O Si O O O O O Si O O Si O O O O O Si Si O O O O Si Si O O O O O O Si Si O O O O Si O Si O O O Hf Hf O Hf Hf O Hf Hf O O O O O O O O O Hf Hf Hf O O O O O O O Hf Hf Hf Hf O O O O Hf O O O Hf O O Hf O O O O O Hf O O O O O Hf O O O O Hf O Hf Hf Hf Hf O O O O O Hf Pm O O Pm Pm O Mg O Pm O Pm O O O O O Mg Pm O", "tags": "1111100100001101100111010101011000010011100001010010110000011100101110112221112112112111112221111212111212121111121222121121221211121111121112211111111111111111111", "positions_angstrom": [[6.433, 6.936, 10.023], [8.504, 9.502, 12.238], [1.818, 4.482, 11.014], [0.67, 0.818, 12.96], [7.299, 0.353, 10.229], [4.228, 0.771, 6.356], [3.615, 0.023, 8.711], [10.133, 6.222, 10.423], [8.544, 1.323, 6.472], [1.654, 8.799, 6.976], [7.317, 7.693, 6.453], [6.32, 3.353, 6.508], [7.787, 4.443, 11.211], [7.255, 3.265, 10.28], [10.498, 6.438, 8.897], [6.875, 5.855, 11.199], [9.224, 4.919, 10.669], [3.289, 8.769, 6.807], [4.272, 9.977, 7.326], [9.413, 7.585, 10.88], [0.81, 9.025, 11.832], [3.727, 6.247, 15.991], [1.027, 1.058, 6.188], [5.808, 3.021, 9.532], [3.034, 5.487, 8.373], [4.871, 2.097, 10.378], [7.544, 6.204, 7.096], [0.999, 5.969, 11.256], [8.376, 9.32, 8.336], [7.861, 10.184, 15.864], [3.591, 1.224, 15.84], [3.107, 3.1, 7.482], [0.102, 6.146, 7.318], [7.594, 2.522, 5.924], [7.888, 10.376, 6.056], [6.512, 9.468, 15.442], [9.104, 5.886, 6.789], [1.35, 9.315, 8.518], [1.638, 0.056, 11.964], [9.804, 10.276, 10.161], [3.34, 5.058, 10.965], [2.081, 4.222, 8.018], [1.308, 1.248, 7.793], [0.946, 4.78, 7.01], [2.177, 1.953, 5.409], [1.419, 3.535, 12.19], [8.712, 1.345, 8.116], [7.075, 9.801, 11.48], [7.343, 9.203, 7.056], [6.665, 4.953, 6.516], [7.526, 0.703, 17.208], [1.139, 9.95, 5.929], [6.051, 10.576, 12.412], [4.066, 5.526, 9.608], [8.544, 0.18, 9.24], [5.803, 9.532, 7.448], [6.145, 2.661, 7.987], [0.892, 7.412, 6.668], [7.179, 6.339, 8.675], [7.729, 4.011, 12.767], [1.462, 3.879, 9.506], [9.781, 9.106, 11.289], [2.012, 0.276, 8.904], [4.918, 3.121, 5.671], [4.827, 6.954, 9.771], [10.025, 1.533, 5.827], [1.775, 0.693, 10.427], [3.942, 5.936, 14.373], [5.257, 4.521, 9.328], [3.613, 2.255, 6.182], [6.663, 8.39, 10.726], [5.041, 4.761, 14.109], [2.076, 9.548, 22.442], [9.082, 7.876, 23.572], [0.343, 5.44, 21.964], [5.154, 4.306, 17.582], [9.08, 2.522, 21.32], [5.902, 2.535, 17.311], [9.092, 4.45, 22.47], [1.581, 2.556, 17.513], [5.561, 7.843, 19.851], [7.333, 6.631, 23.7], [0.199, 0.987, 17.353], [7.334, 6.26, 19.932], [5.581, 1.484, 23.147], [5.048, 1.759, 15.371], [7.285, 0.976, 21.168], [3.78, 1.499, 17.482], [7.58, 3.393, 18.155], [9.115, 9.194, 16.056], [3.824, 0.149, 22.979], [7.325, 0.148, 22.991], [5.58, 7.885, 23.566], [7.281, 8.818, 20.262], [3.841, 3.54, 20.913], [1.972, 1.815, 19.351], [5.504, 9.726, 18.606], [3.835, 9.071, 24.282], [2.305, 4.37, 17.937], [9.083, 1.48, 23.163], [3.839, 0.272, 19.251], [3.79, 5.721, 17.938], [7.358, 0.145, 19.282], [3.843, 5.443, 21.963], [3.903, 6.214, 19.974], [2.082, 1.484, 23.145], [10.226, 2.854, 15.551], [2.072, 6.977, 21.766], [0.534, 5.553, 18.074], [3.832, 1.014, 21.13], [7.344, 3.529, 20.972], [9.834, 6.318, 13.694], [2.077, 2.574, 21.364], [5.593, 4.457, 22.46], [9.051, 9.558, 18.782], [0.322, 0.146, 22.99], [5.574, 6.976, 21.76], [3.833, 6.629, 23.703], [9.053, 1.546, 19.399], [0.328, 9.066, 24.291], [10.361, 3.646, 18.021], [8.979, 2.404, 17.032], [7.322, 9.069, 24.291], [8.443, 0.806, 14.829], [2.092, 4.454, 22.461], [0.333, 6.625, 23.709], [0.709, 8.418, 14.679], [7.348, 5.441, 21.962], [0.319, 6.167, 20.033], [0.35, 0.965, 21.169], [3.864, 8.879, 20.308], [5.582, 9.549, 22.43], [9.753, 7.252, 15.493], [0.306, 8.776, 20.291], [0.217, 0.14, 19.283], [9.059, 7.734, 19.807], [5.606, 2.562, 21.338], [2.079, 7.88, 23.571], [5.411, 7.107, 17.934], [9.326, 6.793, 17.972], [0.328, 3.521, 20.956], [9.086, 6.973, 21.764], [9.076, 9.544, 22.445], [2.096, 7.939, 19.918], [6.85, 6.08, 13.704], [3.164, -0.298, 15.603], [5.674, 1.727, 19.287], [4.644, 8.499, 15.966], [7.257, 5.571, 17.672], [4.848, 7.289, 14.002], [4.437, 0.568, 11.351], [7.301, 3.069, 15.81], [0.465, 0.132, 15.061], [2.097, 9.786, 18.789], [6.796, 2.116, 13.873], [3.119, 10.247, 12.406], [7.791, 6.506, 15.639], [2.459, 5.888, 13.736], [2.292, 2.173, 15.58], [0.428, 5.755, 16.099], [1.168, 7.307, 13.114], [0.581, 4.333, 14.119], [2.09, 6.995, 18.154]]}, "notes_on_the_results": {"known_limit": "Where our DFT code holds a lanthanide's 4f shell in the core, it uses pslibrary's PAW files with an added f projector. That projector was set by agreement with VASP, so a repeat in VASP isn't wholly independent. "}, "run_times": ["melt and quench of 2 cells with the learned potential PET-MAD, 64 runs (163 atoms): 2,687 to 6,973 s each on 4 vCPUs (AMD EPYC, Intel Xeon).", "r²SCAN relaxation in our DFT code, 128 runs (163 atoms): 160 to 1,145 s each on 16 vCPUs (AMD EPYC, Intel Xeon).", "HSE06 single point in our DFT code, 4 runs (163 atoms): 549 to 961 s each on 16 vCPUs (AMD EPYC, Intel Xeon)."]}